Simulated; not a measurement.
{"formula": "Co3InGe2", "space_group": "P6/mmm", "property": "relaxed structure and formation energy", "method": {"name": "r²SCAN", "program": "dft", "known_error": "On magnetic metals in our tests, it missed measured formation enthalpies by 0.08 eV per atom and volumes by 2% on average. Its competing phases and elements may have used any of our builds. Put on one zero, their energies agreed within 0.13 meV per atom in nine of ten, but about one magnetic run in fifty ended in another state."}, "notes": ["A learned potential took the relaxation's first steps, and DFT finished it. No distortion of lower symmetry was looked for, except any that an order of spins or orbitals brings, so the crystal may be unstable against one.", "The hull is built from a list of measured and predicted phases of these elements, in the same method. Most of those were relaxed by a learned potential and then loosely by DFT, which in a few left the potential's cell as it was.", "In our tests the cohesive energies of 22 transition metals missed by 0.4 eV per atom on average, and a compound carries its elements' errors in proportion.", "The states at the Fermi level are averaged over about 0.1 eV.", "Our list of phases has no other structure of this formula, so none was compared.", "r²SCAN puts the magnetic metals Cr, Fe and Co too low in energy beside many of their compounds, so one that has been made can seem unstable, most of all where that element is among its competing phases. In our tests, the formation energies of CoSb, Co₂P, Zr₂Co, HfCo₂, FeGe, FeSi and Cr₃Si lay about 0.1 to 0.2 eV per atom above measured ones, but those of Pt's alloys with Cr or Fe (CrPt₃, FePt, FePt₃ and Fe₃Pt) lay about as far below.", "A non-collinear magnetic order, of which none was calculated, may be lower.", "r²SCAN can give a metal moments that are too large, or that the real one lacks, and can choose the wrong order."], "caution": "Some of these results are doubtful; see the notes after them.", "structure": {"cell": {"a": 5.175, "c": 3.793}, "sites": [["Co", "3f", 0.5, 0, 0], ["In", "1a", 0, 0, 0], ["Ge", "2d", "1/3", "2/3", 0.5]], "relaxed_in": "r²SCAN", "before_relaxation": {"source": "a calculated one, made by putting other elements into a structure from the Materials Project or the Crystallography Open Database and relaxing it with the learned potential PET-OMat", "space_group": "P6/mmm", "cell": {"a": 5.193, "c": 3.809}, "sites": [["Co", "3f", 0.5, 0, 0], ["In", "1a", 0, 0, 0], ["Ge", "2d", "1/3", "2/3", 0.5]]}}, "values": {"formation_energy_eV_per_atom": -0.06, "energy_above_hull_meV_per_atom": 12, "cohesive_energy_eV_per_atom": 4.12, "band_gap_eV": 0.0, "states_at_fermi_level_per_eV_per_atom": 0.33, "unenhanced_sommerfeld_coefficient_mJ_per_K2_per_mol_of_atoms": 0.77, "density_g_per_cm3": 8.25, "volume_Å3_per_atom": 14.66, "magnetic_order": "antiferromagnetic", "kind_of_order_is_decided_in_this_method": true, "net_moment_μB_per_formula_unit": 0.0, "dimensions_of_bonding": 3, "is_polar": false, "nearest_neighbours_Å": {"Co–Ge": 2.41, "Co–In": 2.59}, "neighbours": {"Co": "4 Ge at 2.41 Å, 4 Co at 2.59 Å and 2 In at 2.59 Å", "In": "6 Co at 2.59 Å", "Ge": "6 Co at 2.41 Å"}, "shortest_distances_of_other_pairs_Å": {"Ge–Ge": 2.99, "In–Ge": 3.54, "In–In": 3.79}, "lowest_mixture_of_other_formulas": [{"formula": "CoGe", "space_group": "Pnma", "share_of_atoms": 0.667, "formation_energy_eV_per_atom": -0.104, "structure_is_by_analogy": true}, {"formula": "CoIn3", "space_group": "P4_2/mnm", "share_of_atoms": 0.222, "formation_energy_eV_per_atom": -0.011, "structure_is_from": "the Materials Project"}, {"formula": "Co", "share_of_atoms": 0.111}], "energy_above_that_mixture_meV_per_atom": 12}, "notes_on_the_results": {"notes": ["The formation energy is relative to ferromagnetic fcc Co (lower in r²SCAN than its usual form), tetragonal In and diamond Ge.", "In its magnetic order, a distortion strains the crystal by up to 1.0% and shifts atoms by up to 0.02 Å, which is averaged out in the structure that is given."]}, "run_times": {"relaxation_and_ground_state": ["r²SCAN single point, 20 runs: from 6 s (6 atoms, 480 k-points, light settings) to 95 s (12 atoms, 240 k-points, spin-polarised, light settings) on 4 vCPUs (AMD EPYC), summing to 7.0 min.", "r²SCAN single point, 2 runs (12 atoms, spin-polarised): 7 s (245 k-points, light settings) and 17 s (480 k-points) on 16 vCPUs (AMD EPYC).", "r²SCAN relaxation, 2 runs (6 atoms, 490 k-points, spin-polarised): 19 s (5 steps) and 22 s (6 steps) on 4 vCPUs (AMD EPYC).", "r²SCAN relaxation, 4 runs (spin-polarised): from 12 s (12 atoms, 245 k-points, 2 steps) to 21 s (6 atoms, 490 k-points, 8 steps) on 16 vCPUs (AMD EPYC), summing to 64 s.", "r²SCAN single point with band energies (12 atoms, 480 k-points, bands at 233 k-points, spin-polarised): 31 s on 16 vCPUs (AMD EPYC).", "Together these used 63 vCPU-minutes."]}}